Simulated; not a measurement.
{"material": "Y₂C on Ge(111)", "family": "metallic compounds on silicon and germanium", "design": {"semiconductor": "Ge", "face": "(111)", "contact": "Y2C"}, "name": "Y₂C on Ge(111)", "semiconductor": "Ge", "semiconductor_face": "(111)", "contact": "Y2C", "contact_structure": "relaxed from COD 1531888", "contact_space_group": "R-3m", "spin": "none, so any magnetic order is left out", "terminating_element": null, "segregated_element": null, "method": "Periodic cells of alternating semiconductor and contact, each with two interfaces and its own orientation of the contact, which takes the strain. The learned potential PET-MAD chose each cell's endings and arrangement. Our DFT code then relaxed all but the semiconductor's middle in r²SCAN (PAW, 480 eV). A barrier joins r²SCAN's Fermi level to the bulk's HSE06 band edges through the electrostatic potential in that middle, with spin–orbit coupling in the valence edge. It and the interface energy are means of the cell's two interfaces. The interface energy is against the bulk semiconductor and the strained contact, whose strain energy is the learned potential's, at the chemical potentials given, which are in the middle of any range that is left free, and against the pure element for any added atoms. That with no reservoir has each cell at the potentials that favour it least, of those that the two crystals allow. A relaxation has settled once its forces are under 0.12 eV/Å and the next step promises under 0.03 eV, or once they are under 0.35 eV/Å and two steps have gained under 0.03 eV.", "check_against_measurements": {"summary": "This method failed its comparison with measurements on such contacts. Against published barriers of 12 compound contacts on Si and Ge, half of them sputtered nitrides and most with one reading, it was 0.30 eV off (root mean square). The difference between two contacts was 0.36 eV off, which is worse than the 0.26 eV of predicting none, and had the right sign in only 7 of 18 pairs that differ by 0.2 eV or more. Three of the nitrides, including the worst miss, had an amorphous layer at the interface, which the calculation lacks, but it fails without them too. SiGe and interface energies are unchecked. So these values are this method's, and aren't known to be a real contact's.", "properties": {}}, "known_limit": "In the comparison with measurements, six of the seven contacts on Ge whose electron barriers were calculated under 0.35 eV measure 0.49 to 0.60 eV. So a low calculated electron barrier on Ge, or a high one for holes, is probably not a real contact's.", "notes": ["every interface is clean and at 0 K; the search lets the outer 3 to 4 Å of each crystal mix, which for a reactive metal can take up most or all of the contact, as that may be only 11 Å thick", "the search is short and can miss the lowest arrangement, and the barriers have no image lowering or band bending", "the k-mesh is shifted to leave out the zone's centre, so states at a band's very edge aren't sampled; a negative barrier means that the Fermi level lies in the band, and its size is rough", "VASP supplied the band edges' small steps from the k-mesh to the true extrema, and the spin–orbit shift"], "caution": "Some of these results are doubtful; see the notes after them.", "electron_barrier_eV": 0.47, "hole_barrier_eV": 0.19, "hse06_band_gap_eV": 0.65, "interface_energy_J_per_m2": -0.41, "interface_energy_with_no_reservoir_J_per_m2": -0.33, "values_are": "means over the cells", "cells_without_a_result": 0, "barrier_standard_error_eV": 0.13, "barrier_standard_error_is": "from these cells' scatter", "chemical_potentials_against_the_elements_eV": {"Ge": 0.0, "Y": -0.35, "C": -0.71}, "cells": [{"contact_face": "(0001)", "contact_strains_percent": [-2.2, -2.2], "area_angstrom2": 97.6, "formula": "C27Ge110Y57", "electron_barrier_eV": 0.52, "hole_barrier_eV": 0.13, "interface_energy_J_per_m2": -0.52, "k_mesh": [4, 4, 1], "largest_force_eV_per_angstrom": 0.099, "relaxation_settled": true, "thickest_mixed_layer_angstrom": 1.9, "contact_atoms": 84, "contact_atoms_over_3.6_angstrom_from_the_semiconductors": 63, "structure_from_the_learned_potential": {"lattice_angstrom": [[-2.007, 10.427, 0.0], [-8.027, -6.951, 0.0], [4.381, 3.705, 44.456]], "species": ["Y", "Y", "Y", "Y", "Y", "Y", "Y", "Y", "Y", "C", "C", "C", "C", "C", "C", "C", "C", "C", "Y", "Y", "Y", "Y", "Y", "Y", "Y", "Y", "Y", "Ge", "Ge", "Ge", "Ge", "Ge", "Ge", "Ge", "Ge", "Ge", "Ge", "Ge", "Ge", "Y", "Ge", "Ge", "Y", "Ge", "Ge", "Ge", "Ge", "Ge", "Ge", "Ge", "Ge", "Ge", "Ge", "Ge", "Ge", "Ge", "Ge", "Ge", "Ge", "Ge", "Ge", "Ge", "Ge", "Ge", "Ge", "Ge", "Ge", "Ge", "Ge", "Ge", "Ge", "Ge", "Ge", "Ge", "Ge", "Ge", "Ge", "Ge", "Ge", "Ge", "Ge", "Ge", "Ge", "Ge", "Ge", "Ge", "Ge", "Ge", "Ge", "Ge", "Ge", "Ge", "Ge", "Ge", "Ge", "Ge", "Ge", "Ge", "Ge", "Ge", "Ge", "Ge", "Ge", "Ge", "Ge", "Ge", "Ge", "Ge", "Ge", "Ge", "Ge", "Ge", "Ge", "Ge", "Ge", "Ge", "Ge", "Ge", "Ge", "Ge", "Ge", "Ge", "Ge", "Ge", "Ge", "Ge", "Ge", "Ge", "Y", "Ge", "Ge", "Ge", "Ge", "Ge", "Ge", "Ge", "Ge", "Ge", "Ge", "Ge", "Y", "Y", "Y", "Y", "Y", "Y", "Y", "Y", "Y", "C", "C", "C", "C", "C", "C", "C", "C", "C", "Y", "Y", "Y", "Y", "Y", "Y", "Y", "Y", "Y", "Y", "Y", "Y", "Y", "Y", "Y", "Y", "Y", "Y", "C", "C", "C", "C", "C", "C", "C", "C", "C", "Y", "Y", "Y", "Y", "Y", "Y", "Y", "Y", "Y"], "cartesian_positions_angstrom": [[-1.217, 2.951, -17.618], [-2.537, 9.843, -17.61], [-3.933, 0.592, -17.585], [-1.906, 6.403, -17.556], [-6.583, -1.699, -17.539], [-7.899, 5.233, -17.542], [-4.588, 4.101, -17.536], [-5.262, 7.543, -17.535], [-7.237, 1.755, -17.523], [-1.874, 0.988, -16.363], [-3.244, 7.923, -16.258], [-7.24, -3.641, -16.243], [-2.584, 4.496, -16.224], [-8.561, 3.302, -16.227], [-7.927, -0.169, -16.199], [-5.246, 2.163, -16.21], [-4.597, -1.35, -16.198], [-5.916, 5.628, -16.165], [-3.19, 2.497, -14.945], [-7.954, -5.594, -14.93], [-2.546, -0.899, -14.913], [-8.612, -2.089, -14.859], [-9.297, 1.365, -14.819], [-5.285, -3.257, -14.81], [-3.922, 6.019, -14.772], [-6.554, 3.686, -14.782], [-5.924, 0.223, -14.76], [-3.792, 0.627, -12.777], [-8.218, -3.912, -12.507], [-6.741, -1.723, -12.494], [-9.767, 3.165, -12.49], [-7.554, 1.995, -12.414], [-3.596, 8.532, -12.418], [-4.081, 3.032, -12.282], [-2.055, 6.162, -12.212], [-6.252, 5.688, -12.204], [-7.981, -0.043, -11.166], [-2.094, 3.928, -11.139], [-6.124, 3.484, -11.1], [-4.203, -1.64, -11.115], [-6.244, -3.806, -11.057], [-4.185, 6.602, -10.995], [-1.702, 0.976, -10.902], [-9.988, 3.465, -8.832], [-3.911, 0.05, -8.767], [-7.985, 0.007, -8.664], [-1.992, 3.485, -8.642], [-6.059, 3.46, -8.625], [-6.02, -3.482, -8.59], [-3.994, 6.914, -8.554], [-1.963, 8.158, -7.822], [-5.951, 1.129, -7.821], [-3.983, -2.259, -7.789], [-8.025, -2.294, -7.792], [-8.071, 4.603, -7.782], [-4.028, 4.586, -7.778], [-1.921, 1.122, -7.752], [-8.027, -2.317, -5.325], [-2.007, 8.11, -5.325], [-6.02, 1.158, -5.325], [-8.027, 4.634, -5.325], [-2.007, 1.158, -5.325], [-4.013, 4.634, -5.325], [-4.013, -2.317, -5.325], [-6.02, -1.158, -4.506], [-8.027, 2.317, -4.506], [-4.013, 2.317, -4.506], [-6.02, 5.793, -4.506], [-8.027, -4.634, -4.506], [-2.007, 5.793, -4.506], [-2.007, -1.158, -4.506], [-6.02, -1.158, -2.048], [-8.027, 2.317, -2.048], [-4.013, 2.317, -2.048], [-6.02, 5.793, -2.048], [-8.027, -4.634, -2.048], [-2.007, 5.793, -2.048], [-2.007, -1.158, -2.048], [-4.013, 0.0, -1.229], [-6.02, 3.476, -1.229], [-2.007, 3.476, -1.229], [-4.013, 6.951, -1.229], [-6.02, -3.476, -1.229], [-8.027, 0.0, -1.229], [-2.007, 10.427, -1.229], [-4.013, 0.0, 1.229], [-6.02, 3.476, 1.229], [-2.007, 3.476, 1.229], [-4.013, 6.951, 1.229], [-6.02, -3.476, 1.229], [-8.027, 0.0, 1.229], [0.0, 0.0, 1.229], [-2.007, 1.158, 2.048], [-4.013, 4.634, 2.048], [-8.027, -2.317, 2.048], [-2.007, 8.11, 2.048], [-4.013, -2.317, 2.048], [-6.02, 1.158, 2.048], [-8.027, 4.634, 2.048], [-2.007, 1.158, 4.506], [-4.013, 4.634, 4.506], [-8.027, -2.317, 4.506], [-2.007, 8.11, 4.506], [-4.013, -2.317, 4.506], [-6.02, 1.158, 4.506], [-8.027, 4.634, 4.506], [-8.027, -4.634, 5.325], [-2.007, 5.793, 5.325], [-6.02, -1.158, 5.325], [-8.027, 2.317, 5.325], [-2.007, -1.158, 5.325], [-4.013, 2.317, 5.325], [-6.02, 5.793, 5.325], [-1.996, -1.145, 7.709], [-1.947, 5.81, 7.796], [-8.036, -4.63, 7.803], [-6.046, 5.712, 7.799], [-4.024, 2.291, 7.802], [-5.99, -1.147, 7.805], [-8.001, 2.317, 7.845], [-4.03, 6.956, 8.408], [-3.929, -0.039, 8.594], [-0.031, -0.014, 8.598], [-2.026, 3.5, 8.609], [-6.007, -3.488, 8.625], [-7.987, 0.017, 8.761], [-6.001, 3.426, 8.82], [-4.141, 7.079, 10.793], [-4.987, 0.413, 11.075], [-0.316, 0.007, 11.05], [-2.017, 3.644, 11.082], [-5.986, -3.609, 11.108], [-7.951, 0.161, 11.327], [-5.966, 3.308, 11.439], [-4.064, 4.952, 11.865], [-2.283, 1.382, 11.914], [-2.224, 8.036, 11.891], [-8.281, 4.436, 11.903], [-7.92, -2.312, 11.922], [-3.996, -2.309, 11.965], [-8.267, -4.501, 14.117], [-6.318, 1.352, 14.242], [-9.034, -0.954, 14.235], [-3.573, 3.482, 14.24], [-5.671, -2.135, 14.253], [-6.81, 4.87, 14.265], [-4.225, 7.076, 14.264], [-9.583, 2.554, 14.284], [-2.978, 0.018, 14.296], [-1.603, 3.984, 15.552], [-6.264, -4.088, 15.576], [-7.009, -0.577, 15.587], [-7.567, 2.886, 15.607], [-4.309, 1.624, 15.618], [-0.924, 0.521, 15.618], [-4.882, 5.142, 15.683], [-2.262, 7.516, 15.694], [-3.624, -1.818, 15.73], [-7.644, -2.563, 16.912], [-2.25, 2.046, 16.936], [-6.924, -5.99, 16.94], [-8.286, 0.956, 16.976], [-2.899, 5.528, 16.974], [-5.575, 3.222, 16.98], [-4.989, -0.262, 16.986], [-4.26, -3.73, 16.994], [-1.593, -1.403, 17.006], [-6.91, -0.674, 20.552], [-1.559, 3.958, 20.554], [-6.239, -4.151, 20.548], [-4.232, 1.64, 20.559], [-0.888, 0.48, 20.559], [-7.576, 2.8, 20.556], [-3.56, -1.836, 20.565], [-2.226, 7.433, 20.574], [-4.898, 5.116, 20.568], [-7.582, -2.608, 21.919], [-2.229, 2.027, 21.93], [-6.912, -6.083, 21.928], [-4.905, -0.29, 21.928], [-1.559, -1.449, 21.946], [-8.248, 0.869, 21.936], [-4.236, -3.767, 21.931], [-2.897, 5.5, 21.942], [-5.573, 3.184, 21.934], [-6.239, 1.252, 23.297], [-0.885, 5.884, 23.304], [-5.573, -2.223, 23.291], [-3.563, 3.567, 23.306], [-0.218, 2.413, 23.296], [-6.911, 4.729, 23.296], [-2.896, 0.094, 23.3], [-1.555, 9.365, 23.306], [-4.234, 7.044, 23.309]]}, "structure_relaxed_in_r2scan": {"lattice_angstrom": [[-2.007, 10.427, 0.0], [-8.027, -6.951, 0.0], [4.335, 3.629, 44.271]], "species": ["Y", "Y", "Y", "Y", "Y", "Y", "Y", "Y", "Y", "C", "C", "C", "C", "C", "C", "C", "C", "C", "Y", "Y", "Y", "Y", "Y", "Y", "Y", "Y", "Y", "Ge", "Ge", "Ge", "Ge", "Ge", "Ge", "Ge", "Ge", "Ge", "Ge", "Ge", "Ge", "Y", "Ge", "Ge", "Y", "Ge", "Ge", "Ge", "Ge", "Ge", "Ge", "Ge", "Ge", "Ge", "Ge", "Ge", "Ge", "Ge", "Ge", "Ge", "Ge", "Ge", "Ge", "Ge", "Ge", "Ge", "Ge", "Ge", "Ge", "Ge", "Ge", "Ge", "Ge", "Ge", "Ge", "Ge", "Ge", "Ge", "Ge", "Ge", "Ge", "Ge", "Ge", "Ge", "Ge", "Ge", "Ge", "Ge", "Ge", "Ge", "Ge", "Ge", "Ge", "Ge", "Ge", "Ge", "Ge", "Ge", "Ge", "Ge", "Ge", "Ge", "Ge", "Ge", "Ge", "Ge", "Ge", "Ge", "Ge", "Ge", "Ge", "Ge", "Ge", "Ge", "Ge", "Ge", "Ge", "Ge", "Ge", "Ge", "Ge", "Ge", "Ge", "Ge", "Ge", "Ge", "Ge", "Ge", "Ge", "Ge", "Y", "Ge", "Ge", "Ge", "Ge", "Ge", "Ge", "Ge", "Ge", "Ge", "Ge", "Ge", "Y", "Y", "Y", "Y", "Y", "Y", "Y", "Y", "Y", "C", "C", "C", "C", "C", "C", "C", "C", "C", "Y", "Y", "Y", "Y", "Y", "Y", "Y", "Y", "Y", "Y", "Y", "Y", "Y", "Y", "Y", "Y", "Y", "Y", "C", "C", "C", "C", "C", "C", "C", "C", "C", "Y", "Y", "Y", "Y", "Y", "Y", "Y", "Y", "Y"], "cartesian_positions_angstrom": [[-1.242, 2.958, -17.631], [-2.554, 9.837, -17.619], [-3.981, 0.59, -17.601], [-1.933, 6.397, -17.543], [-6.611, -1.703, -17.537], [-7.924, 5.225, -17.526], [-4.629, 4.104, -17.521], [-5.288, 7.534, -17.524], [-7.28, 1.747, -17.503], [-1.897, 0.992, -16.39], [-3.258, 7.923, -16.265], [-7.252, -3.642, -16.25], [-2.59, 4.493, -16.21], [-8.578, 3.302, -16.217], [-7.947, -0.188, -16.172], [-5.274, 2.154, -16.201], [-4.628, -1.352, -16.191], [-5.936, 5.627, -16.141], [-3.24, 2.498, -14.969], [-8.018, -5.598, -14.944], [-2.584, -0.88, -14.947], [-8.62, -2.113, -14.856], [-9.332, 1.36, -14.801], [-5.313, -3.261, -14.8], [-3.95, 6.03, -14.746], [-6.588, 3.669, -14.762], [-5.943, 0.214, -14.754], [-3.79, 0.659, -12.789], [-8.097, -3.956, -12.476], [-6.749, -1.679, -12.443], [-9.764, 3.176, -12.492], [-7.553, 1.995, -12.376], [-3.607, 8.546, -12.476], [-4.068, 3.079, -12.293], [-2.021, 6.14, -12.212], [-6.162, 5.711, -12.158], [-7.992, -0.014, -11.1], [-2.031, 3.914, -11.133], [-6.102, 3.493, -11.062], [-4.15, -1.602, -11.141], [-6.158, -3.758, -11.042], [-4.133, 6.63, -10.965], [-1.726, 0.997, -10.904], [-9.985, 3.463, -8.834], [-3.912, 0.047, -8.752], [-7.989, 0.009, -8.62], [-1.983, 3.485, -8.623], [-6.054, 3.457, -8.596], [-6.021, -3.496, -8.565], [-3.982, 6.912, -8.533], [-1.969, 8.167, -7.814], [-5.941, 1.121, -7.814], [-3.975, -2.266, -7.791], [-8.021, -2.3, -7.785], [-8.071, 4.587, -7.776], [-4.019, 4.586, -7.778], [-1.913, 1.108, -7.751], [-8.027, -2.317, -5.325], [-2.007, 8.11, -5.325], [-6.02, 1.158, -5.325], [-8.027, 4.634, -5.325], [-2.007, 1.158, -5.325], [-4.013, 4.634, -5.325], [-4.013, -2.317, -5.325], [-6.02, -1.158, -4.506], [-8.027, 2.317, -4.506], [-4.013, 2.317, -4.506], [-6.02, 5.793, -4.506], [-8.027, -4.634, -4.506], [-2.007, 5.793, -4.506], [-2.007, -1.158, -4.506], [-6.02, -1.158, -2.048], [-8.027, 2.317, -2.048], [-4.013, 2.317, -2.048], [-6.02, 5.793, -2.048], [-8.027, -4.634, -2.048], [-2.007, 5.793, -2.048], [-2.007, -1.158, -2.048], [-4.013, 0.0, -1.229], [-6.02, 3.476, -1.229], [-2.007, 3.476, -1.229], [-4.013, 6.951, -1.229], [-6.02, -3.476, -1.229], [-8.027, 0.0, -1.229], [-2.007, 10.427, -1.229], [-4.013, 0.0, 1.229], [-6.02, 3.476, 1.229], [-2.007, 3.476, 1.229], [-4.013, 6.951, 1.229], [-6.02, -3.476, 1.229], [-8.027, 0.0, 1.229], [0.0, 0.0, 1.229], [-2.007, 1.158, 2.048], [-4.013, 4.634, 2.048], [-8.027, -2.317, 2.048], [-2.007, 8.11, 2.048], [-4.013, -2.317, 2.048], [-6.02, 1.158, 2.048], [-8.027, 4.634, 2.048], [-2.007, 1.158, 4.506], [-4.013, 4.634, 4.506], [-8.027, -2.317, 4.506], [-2.007, 8.11, 4.506], [-4.013, -2.317, 4.506], [-6.02, 1.158, 4.506], [-8.027, 4.634, 4.506], [-8.027, -4.634, 5.325], [-2.007, 5.793, 5.325], [-6.02, -1.158, 5.325], [-8.027, 2.317, 5.325], [-2.007, -1.158, 5.325], [-4.013, 2.317, 5.325], [-6.02, 5.793, 5.325], [-2.005, -1.15, 7.714], [-1.967, 5.802, 7.805], [-8.035, -4.624, 7.81], [-6.042, 5.731, 7.801], [-4.032, 2.287, 7.799], [-5.988, -1.138, 7.794], [-8.008, 2.306, 7.851], [-4.031, 6.961, 8.428], [-3.941, -0.037, 8.601], [-0.028, -0.017, 8.572], [-2.034, 3.489, 8.606], [-6.001, -3.474, 8.607], [-7.99, 0.002, 8.744], [-6.009, 3.434, 8.792], [-4.13, 7.101, 10.817], [-4.905, 0.495, 11.113], [-0.231, -0.021, 11.021], [-2.072, 3.589, 11.081], [-6.0, -3.536, 11.09], [-7.917, 0.113, 11.326], [-6.024, 3.34, 11.412], [-4.108, 4.96, 11.905], [-2.203, 1.313, 11.964], [-2.178, 8.014, 11.911], [-8.283, 4.523, 11.915], [-7.981, -2.346, 11.94], [-3.992, -2.249, 11.99], [-8.27, -4.491, 14.158], [-6.294, 1.325, 14.275], [-9.001, -0.942, 14.27], [-3.548, 3.503, 14.286], [-5.661, -2.176, 14.296], [-6.815, 4.838, 14.313], [-4.227, 7.077, 14.308], [-9.602, 2.581, 14.309], [-2.992, 0.032, 14.351], [-1.588, 3.992, 15.598], [-6.246, -4.101, 15.622], [-6.978, -0.59, 15.613], [-7.56, 2.873, 15.609], [-4.293, 1.634, 15.667], [-0.914, 0.518, 15.678], [-4.871, 5.14, 15.731], [-2.251, 7.521, 15.744], [-3.614, -1.828, 15.785], [-7.633, -2.561, 16.949], [-2.238, 2.068, 16.98], [-6.928, -5.993, 16.981], [-8.277, 0.963, 16.999], [-2.89, 5.549, 17.017], [-5.57, 3.222, 17.01], [-4.976, -0.257, 17.033], [-4.255, -3.738, 17.049], [-1.591, -1.395, 17.057], [-6.913, -0.683, 20.511], [-1.56, 3.949, 20.509], [-6.241, -4.155, 20.514], [-4.233, 1.634, 20.508], [-0.89, 0.476, 20.512], [-7.579, 2.797, 20.508], [-3.568, -1.84, 20.517], [-2.23, 7.429, 20.507], [-4.901, 5.114, 20.51], [-7.581, -2.613, 21.874], [-2.23, 2.021, 21.874], [-6.91, -6.088, 21.872], [-4.907, -0.296, 21.874], [-1.557, -1.453, 21.866], [-8.251, 0.865, 21.868], [-4.236, -3.772, 21.875], [-2.895, 5.496, 21.867], [-5.572, 3.182, 21.868], [-6.243, 1.25, 23.224], [-0.89, 5.884, 23.225], [-5.575, -2.23, 23.234], [-3.566, 3.565, 23.23], [-0.223, 2.406, 23.225], [-6.911, 4.721, 23.228], [-2.898, 0.088, 23.231], [-1.559, 9.359, 23.226], [-4.233, 7.041, 23.227]]}}, {"contact_face": "(0001)", "contact_strains_percent": [-2.2, -2.2], "area_angstrom2": 97.6, "formula": "C27Ge110Y57", "electron_barrier_eV": 0.66, "hole_barrier_eV": -0.01, "interface_energy_J_per_m2": -0.41, "rough_electron_barriers_at_the_semiconductors_upper_and_lower_faces_from_the_field_in_its_middle_eV": [0.74, 0.58], "k_mesh": [4, 4, 1], "largest_force_eV_per_angstrom": 0.048, "relaxation_settled": true, "thickest_mixed_layer_angstrom": 1.9, "contact_atoms": 84, "contact_atoms_over_3.6_angstrom_from_the_semiconductors": 63, "structure_from_the_learned_potential": {"lattice_angstrom": [[-2.007, 10.427, 0.0], [-8.027, -6.951, 0.0], [-1.072, -2.193, 44.808]], "species": ["Y", "Y", "Y", "Y", "Y", "Y", "Y", "Y", "Y", "C", "C", "C", "C", "C", "C", "C", "C", "C", "Y", "Y", "Y", "Y", "Y", "Y", "Y", "Y", "Y", "Ge", "Ge", "Ge", "Ge", "Ge", "Ge", "Ge", "Ge", "Ge", "Y", "Ge", "Ge", "Ge", "Ge", "Ge", "Ge", "Ge", "Ge", "Ge", "Ge", "Ge", "Ge", "Ge", "Ge", "Ge", "Ge", "Ge", "Ge", "Ge", "Ge", "Ge", "Ge", "Ge", "Ge", "Ge", "Ge", "Ge", "Ge", "Ge", "Ge", "Ge", "Ge", "Ge", "Ge", "Ge", "Ge", "Ge", "Ge", "Ge", "Ge", "Ge", "Ge", "Ge", "Ge", "Ge", "Ge", "Ge", "Ge", "Ge", "Ge", "Ge", "Ge", "Ge", "Ge", "Ge", "Ge", "Ge", "Ge", "Ge", "Ge", "Ge", "Ge", "Ge", "Ge", "Ge", "Ge", "Ge", "Ge", "Ge", "Ge", "Ge", "Ge", "Ge", "Ge", "Ge", "Ge", "Ge", "Ge", "Ge", "Ge", "Ge", "Ge", "Ge", "Ge", "Ge", "Ge", "Ge", "Ge", "Y", "Y", "Ge", "Ge", "Ge", "Ge", "Ge", "Ge", "Ge", "Ge", "Ge", "Ge", "Ge", "Ge", "Ge", "Y", "Y", "Y", "Y", "Y", "Y", "Y", "Y", "Y", "C", "C", "C", "C", "C", "C", "C", "C", "C", "Y", "Y", "Y", "Y", "Y", "Y", "Y", "Y", "Y", "Y", "Y", "Y", "Y", "Y", "Y", "Y", "Y", "Y", "C", "C", "C", "C", "C", "C", "C", "C", "C", "Y", "Y", "Y", "Y", "Y", "Y", "Y", "Y", "Y"], "cartesian_positions_angstrom": [[-7.253, 5.033, -17.376], [-6.614, 1.487, -17.375], [-3.881, 3.818, -17.337], [-1.949, 9.659, -17.337], [-4.543, 7.314, -17.305], [-3.269, 0.331, -17.297], [-0.596, 2.696, -17.292], [-5.927, -1.982, -17.284], [-1.232, 6.143, -17.283], [-5.918, 3.448, -16.044], [-7.288, -5.76, -16.0], [-8.623, 1.164, -16.0], [-1.914, -1.181, -15.982], [-4.531, -3.519, -15.957], [-5.288, -0.07, -15.952], [-2.62, 2.264, -15.948], [-3.206, 5.769, -15.942], [-7.929, -2.355, -15.911], [-7.93, 3.137, -14.766], [-5.184, 5.318, -14.686], [-4.706, 1.858, -14.659], [-7.309, -0.392, -14.571], [-6.524, -3.873, -14.56], [-1.27, 0.753, -14.553], [-2.561, 7.744, -14.55], [-3.91, -1.603, -14.548], [-1.896, 4.146, -14.522], [-7.296, 1.809, -12.434], [-8.191, -4.398, -12.258], [-1.873, -1.117, -12.199], [-1.991, 5.888, -12.057], [-5.924, -1.314, -12.047], [-6.202, 5.784, -12.026], [-3.81, 2.506, -11.998], [-3.877, 0.036, -11.276], [-4.079, 7.041, -11.24], [-9.292, 3.504, -11.286], [-5.923, 3.464, -11.114], [-7.918, -0.121, -11.086], [-6.128, -3.55, -11.034], [-1.934, 3.638, -11.004], [-3.981, 0.0, -8.741], [-4.013, 6.962, -8.714], [-6.037, 3.465, -8.631], [-7.995, 0.02, -8.615], [-0.045, -0.008, -8.622], [-6.042, -3.515, -8.573], [-1.992, 3.499, -8.561], [-4.002, -2.308, -7.827], [-5.966, 1.148, -7.806], [-4.034, 4.658, -7.807], [-2.019, 8.118, -7.794], [-2.01, 1.146, -7.783], [-8.066, 4.586, -7.761], [-8.014, -2.295, -7.765], [-8.027, -2.317, -5.325], [-2.007, 8.11, -5.325], [-6.02, 1.158, -5.325], [-8.027, 4.634, -5.325], [-2.007, 1.158, -5.325], [-4.013, 4.634, -5.325], [-4.013, -2.317, -5.325], [-6.02, -1.158, -4.506], [-8.027, 2.317, -4.506], [-4.013, 2.317, -4.506], [-6.02, 5.793, -4.506], [-8.027, -4.634, -4.506], [-2.007, 5.793, -4.506], [-2.007, -1.158, -4.506], [-6.02, -1.158, -2.048], [-8.027, 2.317, -2.048], [-4.013, 2.317, -2.048], [-6.02, 5.793, -2.048], [-8.027, -4.634, -2.048], [-2.007, 5.793, -2.048], [-2.007, -1.158, -2.048], [-4.013, 0.0, -1.229], [-6.02, 3.476, -1.229], [-2.007, 3.476, -1.229], [-4.013, 6.951, -1.229], [-6.02, -3.476, -1.229], [-8.027, 0.0, -1.229], [-2.007, 10.427, -1.229], [-4.013, 0.0, 1.229], [-6.02, 3.476, 1.229], [-2.007, 3.476, 1.229], [-4.013, 6.951, 1.229], [-6.02, -3.476, 1.229], [-8.027, 0.0, 1.229], [0.0, 0.0, 1.229], [-2.007, 1.158, 2.048], [-4.013, 4.634, 2.048], [-8.027, -2.317, 2.048], [-2.007, 8.11, 2.048], [-4.013, -2.317, 2.048], [-6.02, 1.158, 2.048], [-8.027, 4.634, 2.048], [-2.007, 1.158, 4.506], [-4.013, 4.634, 4.506], [-8.027, -2.317, 4.506], [-2.007, 8.11, 4.506], [-4.013, -2.317, 4.506], [-6.02, 1.158, 4.506], [-8.027, 4.634, 4.506], [-8.027, -4.634, 5.325], [-2.007, 5.793, 5.325], [-6.02, -1.158, 5.325], [-8.027, 2.317, 5.325], [-2.007, -1.158, 5.325], [-4.013, 2.317, 5.325], [-6.02, 5.793, 5.325], [-1.998, 5.9, 7.69], [-8.034, -4.573, 7.759], [-2.031, -1.231, 7.778], [-7.997, 2.289, 7.805], [-4.002, 2.352, 7.826], [-5.984, 5.794, 7.838], [-6.057, -1.142, 7.86], [-2.04, 10.369, 8.584], [-2.04, 3.617, 8.644], [-3.987, -0.006, 8.673], [-6.017, 3.48, 8.717], [-4.022, 6.95, 8.79], [-8.018, 0.034, 8.804], [-6.001, -3.491, 8.754], [-0.675, 2.149, 10.674], [-1.988, 6.074, 10.692], [-1.899, 9.469, 10.978], [-3.939, -0.106, 11.196], [-6.011, 3.477, 11.249], [-6.011, -3.763, 11.372], [-8.278, 4.055, 12.148], [-4.414, 5.127, 12.372], [-3.728, 7.716, 12.389], [-5.57, 1.276, 12.395], [-1.757, 0.137, 12.428], [-4.24, -2.242, 12.42], [-8.021, -2.497, 12.446], [-7.863, 0.012, 12.537], [-2.409, 3.616, 12.574], [-0.924, 2.345, 14.761], [-2.272, 9.276, 14.78], [-1.642, 5.828, 14.779], [-3.64, 0.025, 14.799], [-6.305, -2.19, 14.844], [-4.298, 3.474, 14.881], [-4.995, 6.962, 14.913], [-7.585, 4.708, 14.932], [-6.99, 1.256, 14.964], [-7.612, -6.148, 16.18], [-2.944, 1.938, 16.2], [-8.317, -2.648, 16.223], [-2.293, -1.499, 16.22], [-5.638, -0.318, 16.254], [-9.017, 0.832, 16.27], [-4.993, -3.796, 16.27], [-3.637, 5.421, 16.276], [-6.308, 3.177, 16.302], [-1.601, 0.414, 17.518], [-2.272, 3.881, 17.54], [-6.999, -4.186, 17.553], [-2.97, 7.371, 17.563], [-7.673, -0.731, 17.572], [-4.298, -1.86, 17.579], [-4.937, 1.586, 17.595], [-8.339, 2.758, 17.602], [-5.623, 5.074, 17.639], [-8.331, -2.649, 21.161], [-5.655, -0.331, 21.161], [-2.979, 1.985, 21.155], [-7.66, -6.122, 21.158], [-4.987, -3.807, 21.167], [-2.312, -1.49, 21.153], [-8.999, 0.828, 21.161], [-6.322, 3.146, 21.168], [-3.651, 5.458, 21.165], [-6.996, -4.192, 22.538], [-4.319, -1.874, 22.534], [-1.644, 0.443, 22.525], [-8.334, 2.76, 22.534], [-5.656, 5.076, 22.544], [-2.982, 7.394, 22.526], [-7.664, -0.718, 22.529], [-4.985, 1.6, 22.534], [-2.312, 3.916, 22.534], [-1.641, 5.849, 23.898], [-6.992, 1.212, 23.898], [-4.314, 3.528, 23.906], [-0.973, 2.37, 23.907], [-6.325, -2.261, 23.905], [-3.646, 0.054, 23.901], [-2.312, 9.325, 23.896], [-7.661, 4.688, 23.906], [-4.984, 7.009, 23.9]]}, "structure_relaxed_in_r2scan": {"lattice_angstrom": [[-2.007, 10.427, 0.0], [-8.027, -6.951, 0.0], [-1.027, -2.112, 44.564]], "species": ["Y", "Y", "Y", "Y", "Y", "Y", "Y", "Y", "Y", "C", "C", "C", "C", "C", "C", "C", "C", "C", "Y", "Y", "Y", "Y", "Y", "Y", "Y", "Y", "Y", "Ge", "Ge", "Ge", "Ge", "Ge", "Ge", "Ge", "Ge", "Ge", "Y", "Ge", "Ge", "Ge", "Ge", "Ge", "Ge", "Ge", "Ge", "Ge", "Ge", "Ge", "Ge", "Ge", "Ge", "Ge", "Ge", "Ge", "Ge", "Ge", "Ge", "Ge", "Ge", "Ge", "Ge", "Ge", "Ge", "Ge", "Ge", "Ge", "Ge", "Ge", "Ge", "Ge", "Ge", "Ge", "Ge", "Ge", "Ge", "Ge", "Ge", "Ge", "Ge", "Ge", "Ge", "Ge", "Ge", "Ge", "Ge", "Ge", "Ge", "Ge", "Ge", "Ge", "Ge", "Ge", "Ge", "Ge", "Ge", "Ge", "Ge", "Ge", "Ge", "Ge", "Ge", "Ge", "Ge", "Ge", "Ge", "Ge", "Ge", "Ge", "Ge", "Ge", "Ge", "Ge", "Ge", "Ge", "Ge", "Ge", "Ge", "Ge", "Ge", "Ge", "Ge", "Ge", "Ge", "Ge", "Ge", "Y", "Y", "Ge", "Ge", "Ge", "Ge", "Ge", "Ge", "Ge", "Ge", "Ge", "Ge", "Ge", "Ge", "Ge", "Y", "Y", "Y", "Y", "Y", "Y", "Y", "Y", "Y", "C", "C", "C", "C", "C", "C", "C", "C", "C", "Y", "Y", "Y", "Y", "Y", "Y", "Y", "Y", "Y", "Y", "Y", "Y", "Y", "Y", "Y", "Y", "Y", "Y", "C", "C", "C", "C", "C", "C", "C", "C", "C", "Y", "Y", "Y", "Y", "Y", "Y", "Y", "Y", "Y"], "cartesian_positions_angstrom": [[-7.266, 5.05, -17.341], [-6.623, 1.494, -17.338], [-3.882, 3.829, -17.31], [-1.951, 9.668, -17.299], [-4.549, 7.336, -17.266], [-3.264, 0.337, -17.26], [-0.593, 2.706, -17.259], [-5.929, -1.96, -17.246], [-1.242, 6.156, -17.248], [-5.914, 3.465, -16.003], [-7.283, -5.764, -15.949], [-8.623, 1.172, -15.947], [-1.912, -1.175, -15.941], [-4.527, -3.499, -15.919], [-5.279, -0.057, -15.908], [-2.618, 2.268, -15.914], [-3.208, 5.778, -15.898], [-7.926, -2.341, -15.89], [-7.928, 3.128, -14.736], [-5.207, 5.339, -14.671], [-4.697, 1.886, -14.639], [-7.307, -0.391, -14.525], [-6.528, -3.861, -14.522], [-1.261, 0.764, -14.528], [-2.562, 7.746, -14.508], [-3.907, -1.584, -14.5], [-1.9, 4.174, -14.5], [-7.406, 1.812, -12.375], [-8.238, -4.311, -12.269], [-1.81, -1.058, -12.133], [-1.96, 5.897, -12.039], [-5.897, -1.332, -12.048], [-6.233, 5.756, -12.014], [-3.816, 2.498, -11.98], [-3.878, 0.048, -11.234], [-4.061, 7.04, -11.236], [-9.204, 3.712, -11.219], [-5.928, 3.431, -11.114], [-7.891, -0.157, -11.044], [-6.127, -3.536, -11.017], [-1.978, 3.653, -10.96], [-3.993, -0.0, -8.708], [-4.03, 6.959, -8.705], [-6.05, 3.458, -8.619], [-8.005, -0.002, -8.586], [-0.072, -0.046, -8.617], [-6.062, -3.522, -8.557], [-2.0, 3.494, -8.53], [-4.019, -2.318, -7.834], [-5.986, 1.144, -7.806], [-4.043, 4.654, -7.815], [-2.025, 8.093, -7.795], [-2.016, 1.144, -7.784], [-8.085, 4.576, -7.767], [-8.024, -2.307, -7.754], [-8.027, -2.317, -5.325], [-2.007, 8.11, -5.325], [-6.02, 1.158, -5.325], [-8.027, 4.634, -5.325], [-2.007, 1.158, -5.325], [-4.013, 4.634, -5.325], [-4.013, -2.317, -5.325], [-6.02, -1.158, -4.506], [-8.027, 2.317, -4.506], [-4.013, 2.317, -4.506], [-6.02, 5.793, -4.506], [-8.027, -4.634, -4.506], [-2.007, 5.793, -4.506], [-2.007, -1.158, -4.506], [-6.02, -1.158, -2.048], [-8.027, 2.317, -2.048], [-4.013, 2.317, -2.048], [-6.02, 5.793, -2.048], [-8.027, -4.634, -2.048], [-2.007, 5.793, -2.048], [-2.007, -1.158, -2.048], [-4.013, 0.0, -1.229], [-6.02, 3.476, -1.229], [-2.007, 3.476, -1.229], [-4.013, 6.951, -1.229], [-6.02, -3.476, -1.229], [-8.027, 0.0, -1.229], [-2.007, 10.427, -1.229], [-4.013, 0.0, 1.229], [-6.02, 3.476, 1.229], [-2.007, 3.476, 1.229], [-4.013, 6.951, 1.229], [-6.02, -3.476, 1.229], [-8.027, 0.0, 1.229], [0.0, 0.0, 1.229], [-2.007, 1.158, 2.048], [-4.013, 4.634, 2.048], [-8.027, -2.317, 2.048], [-2.007, 8.11, 2.048], [-4.013, -2.317, 2.048], [-6.02, 1.158, 2.048], [-8.027, 4.634, 2.048], [-2.007, 1.158, 4.506], [-4.013, 4.634, 4.506], [-8.027, -2.317, 4.506], [-2.007, 8.11, 4.506], [-4.013, -2.317, 4.506], [-6.02, 1.158, 4.506], [-8.027, 4.634, 4.506], [-8.027, -4.634, 5.325], [-2.007, 5.793, 5.325], [-6.02, -1.158, 5.325], [-8.027, 2.317, 5.325], [-2.007, -1.158, 5.325], [-4.013, 2.317, 5.325], [-6.02, 5.793, 5.325], [-1.999, 5.893, 7.7], [-8.049, -4.572, 7.764], [-2.032, -1.238, 7.769], [-7.985, 2.3, 7.795], [-3.974, 2.345, 7.83], [-5.958, 5.795, 7.839], [-6.052, -1.14, 7.864], [-2.035, 10.356, 8.549], [-2.032, 3.625, 8.663], [-3.978, -0.012, 8.667], [-5.992, 3.478, 8.685], [-4.004, 6.955, 8.788], [-8.007, 0.05, 8.766], [-5.993, -3.499, 8.718], [-0.664, 2.099, 10.659], [-1.933, 6.125, 10.714], [-1.9, 9.432, 10.937], [-3.951, -0.105, 11.212], [-5.996, 3.51, 11.215], [-6.008, -3.778, 11.332], [-8.27, 4.026, 12.114], [-4.361, 5.163, 12.29], [-3.726, 7.776, 12.454], [-5.529, 1.343, 12.424], [-1.744, 0.155, 12.426], [-4.262, -2.249, 12.458], [-7.994, -2.537, 12.517], [-7.814, -0.036, 12.558], [-2.363, 3.633, 12.528], [-0.941, 2.338, 14.768], [-2.277, 9.258, 14.762], [-1.631, 5.796, 14.778], [-3.646, 0.001, 14.781], [-6.298, -2.22, 14.892], [-4.301, 3.473, 14.847], [-4.989, 6.943, 14.927], [-7.612, 4.683, 14.946], [-6.97, 1.207, 14.982], [-7.626, -6.15, 16.172], [-2.962, 1.93, 16.177], [-8.315, -2.667, 16.27], [-2.3, -1.509, 16.218], [-5.647, -0.33, 16.283], [-9.017, 0.818, 16.274], [-4.996, -3.812, 16.272], [-3.649, 5.416, 16.286], [-6.322, 3.17, 16.277], [-1.612, 0.402, 17.498], [-2.286, 3.867, 17.532], [-7.008, -4.212, 17.571], [-2.967, 7.359, 17.561], [-7.683, -0.747, 17.598], [-4.292, -1.884, 17.593], [-4.934, 1.574, 17.591], [-8.351, 2.738, 17.597], [-5.618, 5.049, 17.637], [-8.326, -2.631, 21.079], [-5.651, -0.312, 21.075], [-2.971, 2.006, 21.076], [-7.656, -6.103, 21.077], [-4.981, -3.787, 21.073], [-2.304, -1.469, 21.072], [-8.994, 0.845, 21.076], [-6.317, 3.16, 21.074], [-3.639, 5.478, 21.073], [-6.989, -4.173, 22.435], [-4.311, -1.857, 22.43], [-1.636, 0.462, 22.436], [-8.325, 2.778, 22.429], [-5.648, 5.094, 22.431], [-2.977, 7.412, 22.426], [-7.657, -0.698, 22.428], [-4.979, 1.618, 22.43], [-2.303, 3.934, 22.439], [-1.639, 5.87, 23.794], [-6.987, 1.234, 23.796], [-4.31, 3.55, 23.795], [-0.966, 2.39, 23.806], [-6.319, -2.242, 23.795], [-3.643, 0.072, 23.796], [-2.303, 9.343, 23.792], [-7.652, 4.711, 23.79], [-4.979, 7.027, 23.788]]}}, {"contact_face": "(0001)", "contact_strains_percent": [-3.9, -3.9], "area_angstrom2": 41.8, "formula": "C12Ge47Y25", "electron_barrier_eV": 0.22, "hole_barrier_eV": 0.44, "interface_energy_J_per_m2": -0.31, "rough_electron_barriers_at_the_semiconductors_upper_and_lower_faces_from_the_field_in_its_middle_eV": [0.47, -0.04], "k_mesh": [4, 4, 1], "largest_force_eV_per_angstrom": 0.046, "relaxation_settled": true, "thickest_mixed_layer_angstrom": 1.8, "contact_atoms": 37, "contact_atoms_over_3.6_angstrom_from_the_semiconductors": 28, "structure_from_the_learned_potential": {"lattice_angstrom": [[0.0, 6.951, 0.0], [-6.02, -3.476, 0.0], [-2.022, -1.267, 44.009]], "species": ["Y", "Y", "Y", "Y", "C", "C", "C", "C", "Y", "Y", "Y", "Y", "Ge", "Ge", "Ge", "Ge", "Ge", "Y", "Ge", "Ge", "Ge", "Ge", "Ge", "Ge", "Ge", "Ge", "Ge", "Ge", "Ge", "Ge", "Ge", "Ge", "Ge", "Ge", "Ge", "Ge", "Ge", "Ge", "Ge", "Ge", "Ge", "Ge", "Ge", "Ge", "Ge", "Ge", "Ge", "Ge", "Ge", "Ge", "Ge", "Ge", "Ge", "Ge", "Ge", "Ge", "Ge", "Ge", "Ge", "Ge", "Y", "Y", "Y", "Y", "C", "C", "C", "C", "Y", "Y", "Y", "Y", "Y", "Y", "Y", "Y", "C", "C", "C", "C", "Y", "Y", "Y", "Y"], "cartesian_positions_angstrom": [[-5.025, -0.64, -16.831], [-2.036, 4.597, -16.83], [-5.02, 2.872, -16.823], [-2.015, 1.119, -16.799], [-0.021, 4.597, -15.588], [-3.056, -0.643, -15.453], [-3.014, 2.881, -15.449], [-6.022, -2.375, -15.431], [-4.036, 1.123, -14.122], [-0.962, 2.881, -14.097], [-1.054, 6.325, -14.088], [-4.023, 4.578, -14.008], [-2.102, 1.243, -11.927], [-5.901, 1.244, -11.873], [-2.154, 3.999, -11.45], [-3.974, -0.57, -11.422], [-5.884, -2.986, -11.389], [-3.984, 2.277, -10.049], [-3.996, -0.193, -8.768], [-1.894, 3.598, -8.748], [-0.083, 0.116, -8.734], [-5.95, 1.197, -7.817], [-2.046, 1.199, -7.812], [-4.001, 4.569, -7.757], [-2.007, 1.158, -5.325], [-4.013, -2.317, -5.325], [0.0, 4.634, -5.325], [0.0, 2.317, -4.506], [-2.007, 5.793, -4.506], [-4.013, 2.317, -4.506], [0.0, 2.317, -2.048], [-2.007, -1.158, -2.048], [-4.013, 2.317, -2.048], [-4.013, 0.0, -1.229], [0.0, 6.951, -1.229], [-2.007, 3.476, -1.229], [-4.013, 0.0, 1.229], [0.0, 0.0, 1.229], [-2.007, 3.476, 1.229], [-2.007, 1.158, 2.048], [-4.013, 4.634, 2.048], [0.0, 4.634, 2.048], [-2.007, 1.158, 4.506], [-4.013, -2.317, 4.506], [0.0, 4.634, 4.506], [0.0, 2.317, 5.325], [-2.007, 5.793, 5.325], [-4.013, 2.317, 5.325], [-5.984, -1.176, 7.789], [-2.016, -1.12, 7.79], [-4.048, 2.289, 7.79], [-2.009, 3.472, 8.463], [-6.024, 3.472, 8.676], [-4.017, -0.004, 8.717], [-2.009, 3.467, 10.87], [-6.024, 3.469, 11.179], [-4.018, -0.006, 11.249], [-3.881, 4.517, 12.005], [-1.987, 1.321, 12.008], [-0.168, 4.566, 12.012], [-1.996, 3.454, 14.46], [-2.0, -0.092, 14.546], [-4.943, 1.746, 14.547], [-5.062, -1.725, 14.554], [0.007, 6.926, 15.855], [0.007, 3.496, 15.899], [-3.041, 5.169, 15.899], [-2.964, 1.691, 15.9], [-0.986, 1.721, 17.265], [-3.995, 3.438, 17.265], [-1.004, 5.187, 17.264], [-4.001, -0.025, 17.279], [-6.024, -0.102, 20.835], [-3.015, 1.634, 20.836], [-6.025, 3.373, 20.833], [-3.015, 5.112, 20.836], [-1.012, 1.634, 22.218], [-4.023, -0.103, 22.226], [-1.012, 5.111, 22.219], [-4.023, 3.372, 22.218], [-5.023, 1.633, 23.603], [-2.012, 3.371, 23.594], [-5.023, -1.843, 23.602], [-2.012, -0.105, 23.603]]}, "structure_relaxed_in_r2scan": {"lattice_angstrom": [[0.0, 6.951, 0.0], [-6.02, -3.476, 0.0], [-2.033, -1.311, 43.853]], "species": ["Y", "Y", "Y", "Y", "C", "C", "C", "C", "Y", "Y", "Y", "Y", "Ge", "Ge", "Ge", "Ge", "Ge", "Y", "Ge", "Ge", "Ge", "Ge", "Ge", "Ge", "Ge", "Ge", "Ge", "Ge", "Ge", "Ge", "Ge", "Ge", "Ge", "Ge", "Ge", "Ge", "Ge", "Ge", "Ge", "Ge", "Ge", "Ge", "Ge", "Ge", "Ge", "Ge", "Ge", "Ge", "Ge", "Ge", "Ge", "Ge", "Ge", "Ge", "Ge", "Ge", "Ge", "Ge", "Ge", "Ge", "Y", "Y", "Y", "Y", "C", "C", "C", "C", "Y", "Y", "Y", "Y", "Y", "Y", "Y", "Y", "C", "C", "C", "C", "Y", "Y", "Y", "Y"], "cartesian_positions_angstrom": [[-5.073, -0.651, -16.815], [-2.064, 4.565, -16.812], [-5.048, 2.857, -16.795], [-2.054, 1.096, -16.777], [-0.048, 4.588, -15.569], [-3.082, -0.665, -15.453], [-3.048, 2.867, -15.41], [-6.043, -2.363, -15.412], [-4.06, 1.083, -14.099], [-1.027, 2.866, -14.044], [-1.065, 6.306, -14.092], [-4.062, 4.577, -14.005], [-2.126, 1.14, -11.933], [-5.95, 1.229, -11.817], [-2.216, 4.234, -11.295], [-3.93, -0.606, -11.392], [-5.932, -3.006, -11.367], [-3.946, 2.278, -10.088], [-3.971, -0.165, -8.711], [-1.887, 3.622, -8.692], [-0.083, 0.114, -8.726], [-5.902, 1.212, -7.81], [-2.032, 1.225, -7.802], [-3.992, 4.565, -7.761], [-2.007, 1.158, -5.325], [-4.013, -2.317, -5.325], [0.0, 4.634, -5.325], [0.0, 2.317, -4.506], [-2.007, 5.793, -4.506], [-4.013, 2.317, -4.506], [0.0, 2.317, -2.048], [-2.007, -1.158, -2.048], [-4.013, 2.317, -2.048], [-4.013, 0.0, -1.229], [0.0, 6.951, -1.229], [-2.007, 3.476, -1.229], [-4.013, 0.0, 1.229], [0.0, 0.0, 1.229], [-2.007, 3.476, 1.229], [-2.007, 1.158, 2.048], [-4.013, 4.634, 2.048], [0.0, 4.634, 2.048], [-2.007, 1.158, 4.506], [-4.013, -2.317, 4.506], [0.0, 4.634, 4.506], [0.0, 2.317, 5.325], [-2.007, 5.793, 5.325], [-4.013, 2.317, 5.325], [-6.001, -1.173, 7.79], [-2.02, -1.133, 7.793], [-4.045, 2.298, 7.793], [-2.005, 3.466, 8.478], [-6.021, 3.468, 8.655], [-4.015, -0.008, 8.689], [-2.006, 3.462, 10.884], [-6.026, 3.461, 11.148], [-4.019, -0.007, 11.209], [-3.883, 4.512, 11.99], [-1.976, 1.294, 11.995], [-0.144, 4.566, 11.996], [-1.997, 3.458, 14.485], [-1.988, -0.061, 14.584], [-4.966, 1.74, 14.576], [-5.034, -1.741, 14.583], [0.017, 6.925, 15.873], [0.008, 3.49, 15.898], [-3.034, 5.17, 15.903], [-2.963, 1.696, 15.908], [-0.984, 1.736, 17.28], [-3.979, 3.456, 17.287], [-0.989, 5.201, 17.285], [-4.001, -0.014, 17.288], [-6.024, -0.088, 20.793], [-3.013, 1.65, 20.793], [-6.022, 3.388, 20.793], [-3.012, 5.125, 20.795], [-1.006, 1.652, 22.163], [-4.019, -0.092, 22.158], [-1.008, 5.123, 22.157], [-4.015, 3.388, 22.162], [-5.022, 1.642, 23.53], [-2.011, 3.384, 23.533], [-5.022, -1.83, 23.534], [-2.014, -0.094, 23.532]]}}], "notes_on_the_results": {"notes": ["at electron barriers under 0.28 eV the Fermi level is inside r²SCAN's own conduction band, whose electrons may hold the barrier up", "at hole barriers under 0.02 eV the Fermi level is inside r²SCAN's own valence band, whose holes may hold the barrier up", "in all of its cells the two crystals have mixed, so the interface isn't abrupt: the barrier there is that of the mixed layer found, and not of the contact's own crystal and face, and the interface energy includes the heat of that reaction, as far as this thin cell and short search let it go", "the search could add or remove atoms at the chemical potentials given, as if from a reservoir, and the interface energy includes what that gained; had the two crystals been their only source, with pure elements left over, the same cells would give −0.33 J/m², or less if those elements reacted in turn"]}, "run_times": ["structure search with the learned potential PET-MAD, 3 runs (84 to 194 atoms): 298 to 841 s each on 16 vCPUs (AMD EPYC).", "r²SCAN relaxation in our DFT code, 2 runs (194 atoms): 182 to 284 s each on 60 vCPUs (AMD EPYC, Intel Xeon).", "r²SCAN single point in our DFT code (194 atoms): 1,057 s on 60 vCPUs (Intel Xeon).", "r²SCAN single point in our DFT code (194 atoms): 315 s on 60 vCPUs (Intel Xeon).", "r²SCAN relaxation in our DFT code (84 atoms): 129 s on 16 vCPUs (Intel Xeon).", "r²SCAN single point in our DFT code (84 atoms): 85 s on 16 vCPUs (AMD EPYC)."]}